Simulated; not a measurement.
{"formula": "BaI2", "space_group": "P-62m", "property": "lattice thermal conductivity", "of": {"temperature_K": 600}, "method": {"name": "the phonons' Boltzmann equation with three-phonon, four-phonon and isotope scattering, and wave-like tunnelling between branches, on forces from r²SCAN+rVV10", "program": "The DFT code, phono3py 4.13 and FourPhonon 1.3, with our own scripts for the force constants", "known_error": "In our tests near 300 K, some in PBEsol, crystals that were too anharmonic for this method or had imaginary modes came out at 0.3 to 4 times the measured value."}, "notes": ["An element's sites are numbered in the order in which the structure lists them.", "Wavevectors q are in the reciprocal axes of the conventional cell.", "The values leave out spin–orbit coupling.", "The remaining notes are on the crystal's structure and ground state.", "The gap of a halide in r²SCAN+rVV10 is typically 25 to 35% too narrow, by our tests.", "With spin–orbit coupling a gap in r²SCAN+rVV10 is usually too narrow, so it needn't be nearer the real one than the gap without."], "caution": "Some of these results are doubtful; see the notes after them.", "values": {"conductivity_W_per_m_K": null}, "structure": {"cell": {"a": 9.151, "c": 5.142}, "sites": [["Ba", "1a", 0, 0, 0], ["Ba", "2d", "1/3", "2/3", 0.5], ["I", "3f", 0.4072, 0, 0], ["I", "3g", 0.7431, 0, 0.5]], "relaxed_in": "r²SCAN+rVV10", "starting_structure": "a calculated one from the Materials Project"}, "ground_state": {"method": "r²SCAN+rVV10", "program": "dft", "energy_above_hull_meV_per_atom": 0, "magnetic_order": "none"}, "notes_on_the_results": {"notes": ["The conductivity isn't settled, since at 600 K the calculated widths of its phonons are on average 17.7% of their frequencies, counting none as over 100%, and we trust this perturbation theory only up to 8%. Without four-phonon scattering, whose calculated rates are unsure once they are so high, the mean width would be 9.9%. The fitted force constants give no imaginary phonon.", "The solution itself came to 0.26 W/(m K), as a mean over directions. That and the figures below may be far off, and count as no values. In our tests, crystals that were too anharmonic mostly came out at 0.4 to 0.9 times their measured conductivities, but CuI at 4 times. The force constants were fitted to the forces in 100 randomly displaced supercells, with Born charges found by perturbation theory with r²SCAN.", "By direction, the solution came to 0.25 W/(m K) in the plane of a and b, and 0.29 along c.", "The heat capacity is 1.00 MJ/(m³ K). In displacements as large as classical thermal motion's, the cubic forces are 29% of the harmonic ones. The strongest bonds set that figure, which says little of a loosely held atom. Over all the modes, most of which carry little heat, the phonons' widths are on average 17.7% of their frequencies, and would be 9.9% without four-phonon scattering. Four-phonon collisions make 28% of the scattering of those that carry the heat.", "Half of the heat is carried by phonons below 27 cm⁻¹, and nine tenths below 90, in a spectrum that reaches 130. Half is carried by free paths of over 1.4 nm, in modes that hold 1.8% of the heat capacity. Half is carried by phonons that are faster than 1.3 km/s, and half by those that live longer than 1.1 ps. These medians follow whichever modes still carry the heat, so more scattering can raise them.", "By frequency, in steps of 20 cm⁻¹ from zero, the shares of the heat are 36, 23, 11, 10, 13 and 5%, with 1% above 120. By branch, counted from the lowest at each wavevector, the first 6 carry 19, 17, 21, 2, 2 and 2%, and the other 21 together 36%.", "These are the 8 modes with the largest shares of the heat on this mesh of 1,215 wavevectors, each with its number of equivalent wavevectors, its frequency, speed and lifetime, and their joint share: branch 3 at q = (1/9, 0, 0), ×6, 13 cm⁻¹, 2.8 km/s, 7.2 ps, 5.0%; branch 1 at q = (1/9, 0, 1/15), ×12, 8 cm⁻¹, 1.3 km/s, 13 ps, 3.5%; branch 3 at q = (1/9, 0, 1/15), ×12, 18 cm⁻¹, 2.8 km/s, 2.8 ps, 3.3%; branch 1 at q = (1/9, 0, 0), ×6, 7 cm⁻¹, 1.5 km/s, 14 ps, 3.0%; branch 3 at q = (0, 0, 1/15), ×2, 11 cm⁻¹, 2.5 km/s, 13 ps, 2.6%; branch 2 at q = (1/9, 0, 0), ×6, 8 cm⁻¹, 1.7 km/s, 9.2 ps, 2.4%; branch 2 at q = (1/9, 0, 1/15), ×12, 10 cm⁻¹, 1.5 km/s, 5.9 ps, 2.2%; branch 2 at q = (1/9, 1/9, 1/15), ×12, 13 cm⁻¹, 1.6 km/s, 4.5 ps, 1.4%. The modes nearest Γ also stand for the longer waves that the mesh misses, so their shares, and those of the lowest frequencies, depend on the mesh. The four-phonon rates are sampled at random, so the lifetime and share of a mode that is scattered mostly that way can be far off.", "It would be 20% higher without four-phonon scattering, the same with one isotope of each element, and the same by relaxation times, which treat every collision as resisting the flow. Tunnelling between modes gives 58% of it, or 0.15 W/(m K), which is left out of the shares of the heat above. Our own correction for the longest sound waves, which phono3py's mesh samples poorly, gives 4% of the conductivity. In grains of 100 nm, whose walls scatter every phonon, it is 0.25 W/(m K), or 96% as much. That includes 0.15 W/(m K) of tunnelling, which was calculated again with the walls' scattering added to the modes' widths. Of the heat in those grains, tunnelling aside, half is carried below 31 cm⁻¹ and nine tenths below 91, and the lowest three branches carry 55%. With tunnelling, the conductivity within such a grain is 0.24 W/(m K) along a, 0.24 along b and 0.28 along c. Tunnelling isn't calculated again for the mean values without four-phonon scattering and with one isotope of each element, but is held at 0.15 W/(m K).", "By the fitted force constants, the lowest optical mode at Γ is 37 cm⁻¹, moving the atoms mostly along c, with 79% of its kinetic energy on Ba (67% on Ba2 and 11% on Ba1) and 21% on I (21% on I2); and the lowest mode of the waves that double the cell, at A, is 24 cm⁻¹, with 79% of its kinetic energy on I (40% on I1 and 39% on I2) and 21% on Ba (21% on Ba1). Under 40 cm⁻¹ the fit can be off by tens of cm⁻¹, and can hide a weak instability. A mode can be low because its atoms are heavy, so these shares needn't show which atom is held most loosely.", "At 600 K its phonons are strongly damped. Heat then also shifts their frequencies, which is left out, and can change the value by a third or more.", "A separate calculation of its harmonic spectrum, by frozen waves, found no imaginary mode at its own wavevectors."]}, "run_times": {"this_property": ["Drawing of randomly displaced supercells: 1 s on 4 vCPUs (AMD EPYC).", "r²SCAN+rVV10 single point, 20 runs: from 15 s to 31 s (both of those: 27 atoms, 4 k-points) on 4 vCPUs (AMD EPYC), summing to 6.3 min.", "r²SCAN+rVV10 single point, 84 runs: from 7 s (27 atoms, 6 k-points) to 20 s (45 atoms, 6 k-points) on 16 vCPUs (AMD EPYC), summing to 15 min.", "r²SCAN DFPT permittivity and Born charges with their ground state (9 atoms, 45 k-points, further k-points of its own for the field's response): 16 s on 16 vCPUs (AMD EPYC).", "phono3py and FourPhonon, phonon Boltzmann transport with three-phonon scattering and randomly sampled four-phonon processes, after a fit of force constants to given forces (9 atoms, 1,215 three-phonon q-points): 4.7 min on 16 vCPUs (AMD EPYC).", "Together these used 5.8 vCPU-hours."]}}